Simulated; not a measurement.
{"formula": "B2O3", "space_group": "Cmc2_1", "property": "band gap under pressure", "method": {"name": "r²SCAN, from cells of slightly less and more volume with the shape and atoms relaxed, at 0 K", "program": "dft", "known_error": "In our tests of r²SCAN on nine mostly stiff crystals without moments, the gap's dE/d ln V was on average 1.0 eV from the measured one and its dE/dP 7 meV per GPa, though a soft crystal's error per GPa can be many times that."}, "notes": ["The remaining notes are on the crystal's structure and ground state.", "The measured crystal that matches it was made under high pressure, and may be only metastable at normal pressure.", "A real form can lie above another if it is made at high pressure or temperature. DFT can also misrank two forms, as r²SCAN puts rutile above anatase, and hcp Co above bcc.", "The gap in r²SCAN is typically 20 to 30% too narrow, by our tests."], "caution": "Some of these results are doubtful; see the notes after them.", "structure": {"cell": {"a": 7.809, "b": 4.617, "c": 4.132}, "sites": [["B", "8b", 0.1651, 0.1591, 0], ["O", "4a", 0, 0.2453, 0.9325], ["O", "8b", 0.2091, 0.1304, 0.3505]], "relaxed_in": "r²SCAN", "starting_structure": "a measured one from the Crystallography Open Database"}, "values": {"gap_slope_with_pressure_meV_per_GPa": 62.2, "gap_slope_with_log_volume_eV": -10.6, "least_direct_gap_slope_with_log_volume_eV": null, "hydrostatic_bulk_modulus_GPa": 171}, "measured": ["The measured bulk modulus is 169 GPa, at 300 K, by x-ray diffraction under pressure, on a powder (Cherednichenko et al., arXiv:1609.03422, 2016).", "A bulk modulus that is fitted to volumes under pressure depends on how fast the fit lets it rise with pressure, and can be off by several per cent. At room temperature it also tends to lie below its value at 0 K.", "Measured: bulk modulus 169.9 GPa (XRD equation of state).", "Measured: bulk modulus 169 GPa (powder, synchrotron X-ray diffraction in a diamond anvil cell)."], "ground_state": {"method": "r²SCAN", "program": "dft", "energy_above_hull_meV_per_atom": 11, "band_gap_eV": 9.36, "magnetic_order": "none"}, "notes_on_the_results": {"notes": ["With 2% less and more volume (steps of 0.02 in ln V), and the shape and atoms relaxed, the pressure changes by +3.47 and −3.37 GPa, which is a bulk modulus of 171 GPa. Each 1% of volume changes a by 0.28%, b by 0.45% and c by 0.27%.", "The r²SCAN gap changes by +214 meV when squeezed and by −212 meV when stretched, so dE/d ln V is −10.63 eV and dE/dP is 62.2 meV per GPa.", "The least direct gap changes by +210 meV when squeezed and by −253 meV when stretched. Those make no single slope. The squeezed side alone gives a dE/d ln V of −10.52 eV and the stretched side −12.63, and neither counts as a result.", "The remaining notes are on the crystal's structure and ground state.", "The crystal lies 11 meV per atom above another structure of this formula, a measured one (COD 1510796) in space group P3_121."]}, "run_times": {"this_property": ["r²SCAN relaxation in a fixed cell, 6 runs (10 atoms, 504 k-points): from 6 s (1 step) to 7 s (2 steps) on 16 vCPUs (AMD EPYC), summing to 38 s.", "r²SCAN single point with band energies, 3 runs (10 atoms, 120 k-points, bands at 65 k-points): 6 s each on 4 vCPUs (AMD EPYC), summing to 18 s.", "Together these used 11 vCPU-minutes."]}}